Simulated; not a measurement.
{"formula": "Ba2ScAlTe5", "space_group": "Cmc2_1", "property": "electric field gradients and quadrupole couplings", "method": {"name": "r²SCAN+rVV10", "program": "dft", "known_error": "In our tests on 74 crystals, 83 quadrupole couplings of various elements lay typically 10% from the measured ones, and within 25% four times in five, though small ones can be far off."}, "notes": ["The gradients are for atoms at rest. Vzz is the tensor's principal value of largest size. A coupling is the size of eQVzz/h, for the isotope's tabulated quadrupole moment Q (Stone, IAEA, INDC(NDS)-0833, 2021). A site's number counts its element's sites in the structure's order.", "Spin–orbit coupling is left out, which can move the gradients at and beside Te. In our tests it moved some heavy elements' by next to nothing, and Bi's in Bi₂Se₃ by over half.", "The remaining notes are on the crystal's structure and ground state.", "The gap in r²SCAN+rVV10 is typically 20 to 30% too narrow, by our tests.", "With spin–orbit coupling a gap in r²SCAN+rVV10 is usually too narrow, so it needn't be nearer the real one than the gap without."], "caution": "Some of these results are doubtful; see the notes after them.", "values": {"sites": {"Ba1": {"Vzz_1e21_V_per_m2": -5.51, "asymmetry": 0.77, "isotope": "137Ba", "quadrupole_coupling_size_MHz": 31.4, "highest_NQR_line_MHz": 17.2}, "Ba2": {"Vzz_1e21_V_per_m2": 3.92, "asymmetry": 1.0, "isotope": "137Ba", "quadrupole_coupling_size_MHz": 22.4, "highest_NQR_line_MHz": 12.9}, "Sc": {"Vzz_1e21_V_per_m2": 0.93, "asymmetry": 0.94, "isotope": "45Sc", "quadrupole_coupling_size_MHz": 4.93, "highest_NQR_line_MHz": 0.956}, "Al": {"Vzz_1e21_V_per_m2": -1.22, "asymmetry": 0.56, "Vzz_axis": "towards a neighbouring Te", "isotope": "27Al", "quadrupole_coupling_size_MHz": 4.32, "highest_NQR_line_MHz": 1.23}, "Te1": {"Vzz_1e21_V_per_m2": 25.0, "asymmetry": 0.56}, "Te2": {"Vzz_1e21_V_per_m2": -8.53, "asymmetry": 0.75}, "Te3": {"Vzz_1e21_V_per_m2": 12.8, "asymmetry": 0.48}, "Te4": {"Vzz_1e21_V_per_m2": -5.9, "asymmetry": 0.3}, "Te5": {"Vzz_1e21_V_per_m2": 27.2, "asymmetry": 0.19}}}, "structure": {"cell": {"a": 4.408, "b": 19.972, "c": 14.038}, "sites": [["Ba", "4a", 0, 0.1219, 0], ["Ba", "4a", 0, 0.1288, 0.3675], ["Sc", "4a", 0, 0.2065, 0.6626], ["Al", "4a", 0, 0.4367, 0.2573], ["Te", "4a", 0, 0.0496, 0.6493], ["Te", "4a", 0, 0.2952, 0.0271], ["Te", "4a", 0, 0.3093, 0.3109], ["Te", "4a", 0, 0.3479, 0.6819], ["Te", "4a", 0, 0.5004, 0.4161]], "relaxed_in": "r²SCAN+rVV10", "starting_structure": "a calculated one from the Alexandria database"}, "ground_state": {"method": "r²SCAN+rVV10", "program": "dft", "energy_above_hull_meV_per_atom": 7, "magnetic_order": "none"}, "notes_on_the_results": {"notes": ["By Löwdin's projections, Al's p orbital along the axis of Vzz holds 0.64 electrons, and the two across it 0.61 each on average. These counts move charge from anions to cations, so they compare only between sites with like neighbours, and to about 0.03 electron. In our tests an imbalance of under 0.2 electron followed the gradient poorly.", "Where the asymmetry is near 1, Vzz's sign and axis say little."]}, "run_times": {"this_property": ["r²SCAN+rVV10 single point with electric field gradients (18 atoms, 80 k-points): 24 s on 16 vCPUs (AMD EPYC).", "r²SCAN+rVV10 single point (18 atoms, 80 k-points): 37 s on 16 vCPUs (AMD EPYC).", "Together these used 16 vCPU-minutes."]}}